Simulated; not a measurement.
{"formula": "Cu2HgSnTeSe3", "space_group": "Cm", "property": "Seebeck coefficient against doping and temperature", "of": {"carriers": "electrons"}, "method": {"name": "Boltzmann equation at a constant relaxation time, on r²SCAN's bands with spin–orbit coupling and without rVV10", "program": "The DFT code and BoltzTraP2 26.3.1", "known_error": "In our tests on six undoped semimetals at 300 K, it had the wrong sign in four, and missed the measured coefficients by 9 to 177 μV/K. In later tests with the DFT code on ScAs and WSi₂, whose bands overlap by over 1 eV, it had the right signs, and missed their small coefficients by up to 7 μV/K. Our only test on a doped crystal whose bands overlap by over 0.1 eV in r²SCAN was Cu₃SbSe₄, which is really a semiconductor, and there it missed measured coefficients by up to 340 μV/K."}, "notes": ["BoltzTraP2 interpolated the bands from 583 k-points that symmetry leaves distinct, and misses further points near the edges by about 1 meV.", "Each mass is that of one parabolic band with as many electrons and the same conductivity or Seebeck coefficient. Those are of the electrons alone, and count the undoped crystal's own among them.", "The values without an axis are for grains of all orientations side by side. In so low a symmetry the axes are the conductivity's principal ones, which are found anew at each doping and temperature.", "While one sign of carrier conducts, the coefficient depends on how the relaxation time changes with energy, and not on its length. The second set of values has scattering in proportion to the density of states, which in doped crystals missed measurements by more, nearly always falling short, and sometimes had the wrong sign. Among undoped semimetals it had the measured sign in CoSi, NbP, NbAs, TaAs and ScAs, but on r²SCAN's bands not in Fe₂VAl.", "Doping only moves the Fermi level in the static crystal's bands, which is crude at 10²¹ per cm³. Phonon drag and polarons are left out, and whether the crystal can be so doped or so heated isn't calculated.", "The remaining notes are on the crystal's structure and ground state.", "r²SCAN+rVV10 puts Cu's and Ag's filled d levels too high, so such a compound's gap is typically 0.6 to 1.1 eV too narrow, and can close."], "caution": "Some of these results are doubtful; see the notes after them.", "structure": {"cell": {"a": 8.395, "b": 8.381, "c": 7.148, "beta": 125.47}, "sites": [["Cu", "4b", 0, 0.2364, 0], ["Hg", "2a", 0.4913, 0, 0.4813], ["Sn", "2a", 0.9774, 0, 0.4819], ["Te", "2a", 0.381, 0, 0.7805], ["Se", "2a", 0.8843, 0, 0.7687], ["Se", "4b", 0.3508, 0.2574, 0.2052]], "relaxed_in": "r²SCAN+rVV10", "starting_structure": "a calculated one from the Open Quantum Materials Database"}, "values": {"net_doping_per_cm3": [1e+18, 1e+19, 1e+20, 1e+21], "seebeck_coefficient_microvolt_per_K": {"300 K": [-27, -51, -44, null], "600 K": [-42, -56, -85, null], "900 K": [-46, -55, -99, null]}, "seebeck_coefficient_with_scattering_by_density_of_states_microvolt_per_K": {"300 K": [-86, -72, -5, null], "600 K": [-79, -74, -23, null], "900 K": [-71, -68, -39, null]}, "seebeck_coefficient_by_axis_microvolt_per_K": {"best conducting": {"300 K": [-12, -42, -44, null], "600 K": [-28, -44, -84, null], "900 K": [-32, -41, -94, null]}, "second": {"300 K": [-51, -63, -44, null], "600 K": [-63, -74, -87, null], "900 K": [-65, -73, -106, null]}, "third": {"300 K": [-17, -46, -44, null], "600 K": [-37, -51, -85, null], "900 K": [-43, -51, -97, null]}}, "conductivity_over_relaxation_time_1e18_per_ohm_m_s": {"300 K": [2.5, 2.7, 11, null], "600 K": [4.8, 5.0, 11, null], "900 K": [8.1, 8.3, 12, null]}, "conductivity_over_relaxation_time_by_axis_1e18_per_ohm_m_s": {"best conducting": {"300 K": [2.9, 3.1, 13, null], "600 K": [5.6, 5.9, 13, null], "900 K": [9.5, 9.6, 14, null]}, "second": {"300 K": [2.5, 2.9, 12, null], "600 K": [4.7, 5.0, 12, null], "900 K": [8.0, 8.2, 13, null]}, "third": {"300 K": [2.0, 2.2, 9.3, null], "600 K": [4.0, 4.2, 9.2, null], "900 K": [6.8, 6.9, 10, null]}}, "undoped_seebeck_coefficient_microvolt_per_K": {"300 K": -24, "600 K": -41, "900 K": -45}, "undoped_seebeck_coefficient_with_scattering_by_density_of_states_microvolt_per_K": {"300 K": -88, "600 K": -80, "900 K": -71}, "undoped_seebeck_coefficient_by_axis_microvolt_per_K": {"best conducting": {"300 K": -9, "600 K": -26, "900 K": -31}, "second": {"300 K": -49, "600 K": -62, "900 K": -65}, "third": {"300 K": -14, "600 K": -35, "900 K": -42}}, "undoped_conductivity_over_relaxation_time_1e18_per_ohm_m_s": {"300 K": 2.4, "600 K": 4.8, "900 K": 8.0}, "undoped_conductivity_over_relaxation_time_by_axis_1e18_per_ohm_m_s": {"best conducting": {"300 K": 2.9, "600 K": 5.6, "900 K": 9.4}, "second": {"300 K": 2.5, "600 K": 4.7, "900 K": 7.9}, "third": {"300 K": 2.0, "600 K": 4.0, "900 K": 6.8}}, "undoped_carriers_of_each_sign_per_cm3": {"300 K": 1.3e+19, "600 K": 2.9e+19, "900 K": 5.6e+19}, "fermi_level_above_the_conduction_band_bottom_eV": {"300 K": [0.1, 0.12, 0.29, null], "600 K": [0.13, 0.15, 0.28, null], "900 K": [0.17, 0.18, 0.27, null]}, "conductivity_mass_in_electron_masses": {"300 K": [0.2, 0.2, 0.25, null], "600 K": [0.22, 0.23, 0.26, null], "900 K": [0.26, 0.26, 0.28, null]}, "seebeck_mass_in_electron_masses": {"300 K": [0.22, 0.24, 0.32, null], "600 K": [0.27, 0.28, 0.34, null], "900 K": [0.33, 0.34, 0.38, null]}, "highest_power_factor_over_relaxation_time_1e10_W_per_m_K2_s": {"300 K": 2.7, "600 K": 9.8, "900 K": 19}, "doping_at_that_power_factor_per_cm3": {"300 K": 3e+20, "600 K": 3e+20, "900 K": 4e+20}, "seebeck_coefficient_at_that_power_factor_microvolt_per_K": {"300 K": -34, "600 K": -62, "900 K": -82}, "with_a_coefficient_of_at_least_100_microvolt_per_K": {"highest_power_factor_over_relaxation_time_1e10_W_per_m_K2_s": {"900 K": 15}, "doping_at_that_power_factor_per_cm3": {"900 K": 2e+20}, "seebeck_coefficient_at_that_power_factor_microvolt_per_K": {"900 K": -100}}, "overlap_of_these_bands_eV": 0.1}, "ground_state": {"method": "r²SCAN+rVV10", "program": "dft", "energy_above_hull_meV_per_atom": 30, "magnetic_order": "none"}, "notes_on_the_results": {"notes": ["The undoped crystal's own electrons and holes change the coefficient by 10 μV/K or more up to 10¹⁹ per cm³ at 300 K, up to 10¹⁹ at 600 K and up to 10²⁰ at 900 K, and the second set's often at heavier doping and lower temperature too. Those values hang on the overlap, and on giving electrons and holes the same relaxation time. r²SCAN can close a real gap.", "The bands have an overlap of 0.10 eV, against an overlap of 0.05 eV without spin–orbit coupling. A narrow gap or an overlap can change much with the method, and these results with it.", "Within 0.3 eV of their bottom, the conduction bands have minima at the zone-boundary point k = (0, 1, 0) (one valley) and at Γ (one valley, 0.11 eV higher). Here k is in the reciprocal axes of the conventional cell. Valleys with a barrier of under 15 meV between them count as one.", "If the real crystal has a gap, even HSE06 may leave it too narrow or closed, since the structure was relaxed without one, which can move the bonds that set it.", "The undoped values hang on the overlap, and the coefficient above all on the assumption that electrons and holes have the same relaxation time.", "A null Seebeck coefficient at one doping is where the Fermi level would lie over 0.5 eV beyond the overlap, which wasn't calculated.", "The highest power factor is sought among the dopings of 10¹⁷ to 10²¹ per cm³ that give the coefficient the carriers' own sign, and leave the Fermi level within 0.5 eV of the overlap. At 300, 600 and 900 K its coefficient is under 100 μV/K in size, so the carriers' own conduction of heat would leave a poor thermoelectric."]}, "run_times": {"this_property": ["r²SCAN single point (8 atoms, 48 k-points): 12 s on 4 vCPUs (AMD EPYC).", "r²SCAN single point (8 atoms, 420 k-points): 24 s on 16 vCPUs (AMD EPYC).", "r²SCAN single point with band energies (8 atoms, 245 k-points, bands at 334 k-points): 37 s on 16 vCPUs (AMD EPYC).", "r²SCAN single point with band energies, 2 runs (8 atoms, 245 k-points): 28 s (bands at 15 k-points) and 28 s (bands at 10 k-points) on 4 vCPUs (AMD EPYC).", "r²SCAN+SOC single point with band energies, 4 runs (8 atoms, 245 k-points): from 58 s (bands at 63 k-points) to 2.1 min (bands at 194 k-points) on 16 vCPUs (AMD EPYC), summing to 6.2 min.", "BoltzTraP2, band interpolation and Boltzmann transport (8 atoms, 12 bands, 583 irreducible k-points): 26 s on 4 vCPUs (Intel Xeon).", "BoltzTraP2, band interpolation and search for valleys (8 atoms, 12 bands, 583 irreducible k-points): 24 s on 4 vCPUs (Intel Xeon).", "Together these used 2.1 vCPU-hours."]}}